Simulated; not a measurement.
{"formula": "Cd5Se4S", "space_group": "P3m1", "property": "dielectric response", "method": {"name": "r²SCAN perturbation theory for the field, and r²SCAN+rVV10 finite displacements for the vibrations, at 0 K", "program": "dft", "known_error": "In our tests against measurements, in r²SCAN, electronic permittivities of main-group and closed-shell compounds were typically 4% too high (65 crystals), and static ones under 20 were 4% off (85, mostly measured at room temperature)."}, "notes": ["In our tests on crystals that have gaps under 1.5 eV and no Pb or Bi, the electronic permittivity was up to 40% off.", "The indices and the reflectance, at normal incidence, hold well below the gap and above the vibrations, and the polarisability is by Clausius and Mossotti's relation. A single permittivity is a mean over directions, and the single index and the reflectance follow from the mean electronic permittivity. The principal indices are listed lowest first, and the birefringence is their spread.", "Tensors have x along a and y in the plane of a and b, and a Born tensor is that of the atom at its site's listed position, with a row for each direction of the field. An element's sites are numbered in the structure's order.", "The listed frequencies are harmonic, at Γ and transverse, with each degenerate set given once. Stability away from Γ wasn't calculated.", "The static permittivity is for a cell that keeps its shape, so it leaves out any part from a piezoelectric strain."], "caution": "Some of these results are doubtful; see the notes after them.", "structure": {"cell": {"a": 4.281, "c": 34.916}, "sites": [["Cd", "1a", 0, 0, 0], ["Cd", "1a", 0, 0, 0.1952], ["Cd", "1a", 0, 0, 0.3902], ["Cd", "1a", 0, 0, 0.5934], ["Cd", "1a", 0, 0, 0.7966], ["Cd", "1b", "1/3", "2/3", 0.0934], ["Cd", "1b", "1/3", "2/3", 0.2885], ["Cd", "1b", "1/3", "2/3", 0.4918], ["Cd", "1b", "1/3", "2/3", 0.695], ["Cd", "1b", "1/3", "2/3", 0.8983], ["Se", "1a", 0, 0, 0.1193], ["Se", "1a", 0, 0, 0.3145], ["Se", "1a", 0, 0, 0.5177], ["Se", "1a", 0, 0, 0.7209], ["Se", "1a", 0, 0, 0.9241], ["Se", "1b", "1/3", "2/3", 0.4161], ["Se", "1b", "1/3", "2/3", 0.6193], ["Se", "1b", "1/3", "2/3", 0.8225], ["S", "1b", "1/3", "2/3", 0.0207], ["S", "1b", "1/3", "2/3", 0.2159]], "relaxed_in": "r²SCAN+rVV10", "starting_structure": "a calculated one from the Alexandria database"}, "values": {"static_permittivity": 9.48, "electronic_permittivity": 6.19, "ionic_permittivity": 3.29, "refractive_index": 2.49, "principal_refractive_indices": [2.484, 2.484, 2.494], "birefringence": 0.01, "reflectance_below_the_gap": 0.182, "electronic_polarisability_Å3_per_formula_unit": 41.9, "static_permittivity_tensor": [[9.31, 0, 0], [0, 9.31, 0], [0, 0, 9.82]], "electronic_permittivity_tensor": [[6.17, 0, 0], [0, 6.17, 0], [0, 0, 6.22]], "born_charges_e": [{"site": "Cd1", "mean": 2.27, "tensor": [[2.19, 0, 0], [0, 2.19, 0], [0, 0, 2.43]]}, {"site": "Cd2", "mean": 2.28, "tensor": [[2.19, 0, 0], [0, 2.19, 0], [0, 0, 2.45]]}, {"site": "Cd3", "mean": 2.18, "tensor": [[2.16, 0, 0], [0, 2.16, 0], [0, 0, 2.22]]}, {"site": "Cd4", "mean": 2.17, "tensor": [[2.15, 0, 0], [0, 2.15, 0], [0, 0, 2.2]]}, {"site": "Cd5", "mean": 2.17, "tensor": [[2.15, 0, 0], [0, 2.15, 0], [0, 0, 2.2]]}, {"site": "Cd6", "mean": 2.21, "tensor": [[2.18, 0, 0], [0, 2.18, 0], [0, 0, 2.29]]}, {"site": "Cd7", "mean": 2.21, "tensor": [[2.18, 0, 0], [0, 2.18, 0], [0, 0, 2.27]]}, {"site": "Cd8", "mean": 2.17, "tensor": [[2.15, 0, 0], [0, 2.15, 0], [0, 0, 2.2]]}, {"site": "Cd9", "mean": 2.17, "tensor": [[2.15, 0, 0], [0, 2.15, 0], [0, 0, 2.2]]}, {"site": "Cd10", "mean": 2.17, "tensor": [[2.15, 0, 0], [0, 2.15, 0], [0, 0, 2.22]]}, {"site": "Se1", "mean": -2.16, "tensor": [[-2.11, 0, 0], [0, -2.11, 0], [0, 0, -2.25]]}, {"site": "Se2", "mean": -2.17, "tensor": [[-2.13, 0, 0], [0, -2.13, 0], [0, 0, -2.25]]}, {"site": "Se3", "mean": -2.17, "tensor": [[-2.15, 0, 0], [0, -2.15, 0], [0, 0, -2.2]]}, {"site": "Se4", "mean": -2.17, "tensor": [[-2.15, 0, 0], [0, -2.15, 0], [0, 0, -2.2]]}, {"site": "Se5", "mean": -2.16, "tensor": [[-2.14, 0, 0], [0, -2.14, 0], [0, 0, -2.21]]}, {"site": "Se6", "mean": -2.17, "tensor": [[-2.15, 0, 0], [0, -2.15, 0], [0, 0, -2.2]]}, {"site": "Se7", "mean": -2.17, "tensor": [[-2.15, 0, 0], [0, -2.15, 0], [0, 0, -2.2]]}, {"site": "Se8", "mean": -2.17, "tensor": [[-2.15, 0, 0], [0, -2.15, 0], [0, 0, -2.2]]}, {"site": "S1", "mean": -2.33, "tensor": [[-2.26, 0, 0], [0, -2.26, 0], [0, 0, -2.48]]}, {"site": "S2", "mean": -2.33, "tensor": [[-2.26, 0, 0], [0, -2.26, 0], [0, 0, -2.48]]}], "infrared_active_frequencies_cm-1": [14, 14, 24, 24, 29, 30, 30, 35, 36, 37, 38, 71, 73, 99, 102, 119, 119, 126, 170, 172, 173, 173, 174, 174, 175, 175, 176, 190, 193, 197, 200, 201, 204, 206, 225, 225, 280, 290], "permittivity_that_each_adds": [0.0, 0.0, 0.0, 0.0, 0.0, 0.0, 0.0, 0.0, 0.0, 0.01, 0.0, 0.0, 0.0, 0.0, 0.0, 0.01, 0.0, 0.0, 1.07, 1.24, 0.01, 0.11, 0.19, 0.09, 0.03, 0.0, 0.0, 0.0, 0.0, 0.0, 0.0, 0.01, 0.0, 0.0, 0.01, 0.42, 0.11, 0.0], "other_optical_frequencies_cm-1": [], "highest_polar_longitudinal_frequency_cm-1": 290}, "ground_state": {"method": "r²SCAN+rVV10", "program": "dft", "energy_above_hull_meV_per_atom": 5, "magnetic_order": "none"}, "notes_on_the_results": {"notes": ["The least direct gap is only 1.07 eV in r²SCAN+rVV10, whose gaps are usually too narrow, so the electronic permittivity and the figures that grow with it may be too large. In our tests r²SCAN's ε∞ was 7% above measurement in GaAs, but 29% in Cu₂O, whose band edge has d states.", "Of the 3.29 that the ions add to the mean permittivity, 1.24 comes from the vibration at 172 cm⁻¹ (kinetic energy 59% Se and 41% Cd), 1.07 from that at 170 cm⁻¹ (61% Se and 38% Cd) and 0.42 from that at 225 cm⁻¹ (81% S and 19% Cd). The polar vibrations' mean frequency, weighted by what each adds and taken over inverse squares, is 178 cm⁻¹. That leaves out those under 170 cm⁻¹, which together add only 0.02.", "The lowest optical vibration's kinetic energy is 62% Cd and 35% Se, and the highest one's 86% S and 14% Cd.", "The lowest frequency is too near zero to tell whether the crystal would distort, since for such a vibration a real one under 20 cm⁻¹ can't be told from an imaginary one.", "The remaining notes are on the crystal's structure and ground state.", "At its size, the gap in r²SCAN+rVV10 is typically 20 to 40% too narrow, by our tests, and can be under half the real one."]}, "run_times": {"this_property": ["r²SCAN+rVV10 finite-difference Γ-point phonons with their ground state (20 atoms, 64 k-points): 7.1 min on 16 vCPUs (AMD EPYC).", "r²SCAN DFPT permittivity and Born charges with their ground state (20 atoms, 64 k-points, 200-point k-mesh for the density and further k-points of its own for the field's response): 5.2 min on 16 vCPUs (Intel Xeon).", "Together these used 3.3 vCPU-hours."]}}